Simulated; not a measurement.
{"formula": "C20H20N4O18Tb2", "space_group": "P-1", "property": "refractive index and optical absorption", "method": {"name": "r²SCAN+rVV10 by independent particles, moved to HSE06's gap, without excitons, local fields, phonons or spin–orbit coupling", "program": "our DFT code", "known_error": "We have no test with 4f electrons held in the core, and in our tests on 54 other crystals with direct gaps over 1.2 eV, it missed the refractive index measured below the gap by 3% on average."}, "notes": ["Local fields would lower the index and the absorption most for light polarised perpendicular to its layers. In our tests on four layered semiconductors, that index less the one within the layers was 0.2 to 0.6 too high, so a large birefringence may be half the real one, and a small one many times too small or of the wrong sign. The 4f electrons of Tb are held in the core, so every transition from or to them is missing, and the real crystal can absorb light below these onsets.", "Coordinates of k are in the reciprocal axes of the conventional cell.", "The remaining notes are on the crystal's structure and ground state.", "Tb is calculated as trivalent, with its 4f electrons held in the core, so their moment and levels are left out. Its PAW file is pslibrary's, regenerated with an added f projector that was set by agreement with VASP.", "Tb's filled 4f level can really lie above the anions' bands, and narrow the gap greatly.", "The gap in r²SCAN+rVV10 is usually too narrow, unless a real 4f level lies inside it."], "values": {"refractive_index_at_long_wavelengths": 1.78, "electronic_permittivity": 3.17, "refractive_index_at_589_nm": 1.82, "refractive_index_at_589_nm_by_polarisation": {"at 24° from a": 1.6, "at 40° from b": 1.85, "at 34° from c": 2.0}, "birefringence_at_long_wavelengths": 0.345, "birefringence_at_589_nm": 0.397, "abbe_number": 24, "onset_of_direct_absorption_at_1_per_μm_eV": 4.12, "onset_above_band_gap_eV": 0.02, "onset_of_direct_absorption_at_10_per_μm_eV": 4.74, "direct_absorption_at_589_nm_per_μm": 0, "efficiency_of_an_ideal_solar_cell_0.5_μm_thick_by_direct_absorption_percent": 0.0}, "structure": {"cell": {"a": 6.427, "b": 9.505, "c": 10.811, "alpha": 100.7, "beta": 106.96, "gamma": 104.22}, "sites": [["N", "2i", 0.1675, 0.4072, 0.389], ["N", "2i", 0.2789, 0.6053, 0.3137], ["H", "2i", 0.0768, 0.1387, 0.0859], ["H", "2i", 0.1078, 0.3834, 0.181], ["H", "2i", 0.0911, 0.2974, 0.386], ["H", "2i", -0.0767, 0.3306, 0.8165], ["H", "2i", 0.178, 0.4291, 0.8841], ["H", "2i", 0.1865, 0.88, 0.9696], ["H", "2i", 0.2499, 0.4511, 0.6729], ["H", "2i", 0.4395, 0.661, 0.2177], ["H", "2i", 0.4226, 0.6508, 0.0642], ["H", "2i", 0.5109, 0.8943, 0.5026], ["Tb", "2i", 0.1701, 0.1106, 0.813], ["C", "2i", 0.0208, 0.0827, 0.4979], ["C", "2i", 0.1784, 0.4575, 0.2821], ["C", "2i", 0.2675, 0.5309, 0.5004], ["C", "2i", 0.3024, 0.5468, 0.6355], ["C", "2i", 0.3391, 0.6548, 0.4514], ["C", "2i", 0.4077, 0.0269, 0.2312], ["C", "2i", 0.4143, 0.6916, 0.7226], ["C", "2i", 0.4543, 0.7987, 0.5395], ["C", "2i", 0.4653, 0.7091, 0.8691], ["C", "2i", 0.4894, 0.8166, 0.6752], ["O", "2i", 0.0284, 0.8964, 0.6172], ["O", "2i", 0.0703, 0.3339, 0.8789], ["O", "2i", 0.0679, 0.894, 0.898], ["O", "2i", 0.1001, 0.1815, 0.6085], ["O", "2i", 0.2157, 0.9474, 0.2265], ["O", "2i", 0.3181, 0.6312, 0.9049], ["O", "2i", 0.3409, 0.1981, 0.0495], ["O", "2i", 0.4811, 0.0204, 0.8365], ["O", "2i", 0.4699, 0.3253, 0.8417]], "relaxed_in": "r²SCAN+rVV10", "starting_structure": "a measured one from the Crystallography Open Database"}, "ground_state": {"method": "r²SCAN+rVV10", "program": "our DFT code", "energy_above_hull_meV_per_atom": 126, "magnetic_order_without_4f_moments": "none"}, "notes_on_the_results": {"notes": ["Every transition is moved up by 0.90 eV, which makes the least direct gap 4.10 eV, as in HSE06. That is also its band gap.", "The transition across r²SCAN+rVV10's least direct gap, at the zone-boundary point k = (0.5, 0, 0), is weak: its Kane energy 2|p|²/m is 0.10 eV, as a mean over polarisations. The first transition at that point whose mean Kane energy is 1 eV or more lies 0.93 eV higher.", "Some polarisation reaches 1 per μm at 4.10 eV, and at 4.77 eV all of them do, a spread of 0.67 eV. The first polarisation lies at 48° from c and the last at 12° from a, 87° apart. In between, the strongest absorption falls back to 0.12 per μm, at 4.26 eV.", "Up to 11 eV, the mean ε₂, smoothed by 0.1 eV, has peaks of 5.6 at 5.0 eV, 2.0 at 6.6 eV, 2.2 at 8.9 eV and 2.0 at 9.8 eV.", "The onsets share the error of HSE06's gap. In our tests on crystals other than halides to which it gave 4 to 6 eV, HSE06 missed 14 measured band gaps by 0.4 eV on average, nearly always too narrow, and 28 edges of absorption by as much, either way.", "The remaining notes are on the crystal's structure and ground state.", "Its volume ends 5% smaller than in the measured structure from which it began. The calculation leaves out thermal and zero-point expansion."]}, "run_times": {"this_property": ["Our DFT code, HSE06 single point with band energies (64 atoms, 12 k-points, bands at 6 k-points): 8.2 min on 16 vCPUs (AMD EPYC).", "Our DFT code, r²SCAN+rVV10 single point with independent-particle optics (64 atoms, 40 k-points, 283 bands, k·p interpolation between the k-points): 71 s on 16 vCPUs (AMD EPYC).", "Our DFT code, r²SCAN+rVV10 single point with independent-particle optics (64 atoms, 40 k-points, 1 k-point for the optics, 98 empty bands): 54 s on 16 vCPUs (AMD EPYC).", "Together these used 2.7 vCPU-hours."]}}